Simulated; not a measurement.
{"material": "Pn-3m SiC₂N₄(111), distorted by relaxation, on P6₃/mmc Co(10-10)", "what": "A dielectric film's permittivity, and the inverse capacitance of its ideal interface, calculated in r²SCAN+rVV10", "check_against_measurements": "The interface capacitance from this method failed its check against measurements, so it is only an ideal, abrupt interface's and shouldn't be taken for a real device's. On six measured capacitors it did worse than guessing, being about 60 m²/F too low for two of amorphous Al₂O₃, for which sapphire stood in, and from 7 too low to 9 too high for the others. The permittivities were far better than guessing, but also missed the bars that were set beforehand: the static one through a few crystals with soft modes, and the electronic one narrowly.", "cell": {"method": "Both lattices are from r²SCAN+rVV10 in VASP, and the electrode is strained to fit the film. This is the pair's smallest fit, whose faces needn't be those that would grow. The learned potential PET-MAD, with D3's dispersion, relaxed 32 placings and chose the endings and how the two lie. The potential has no spin, so it held the electrode rigid, with stand-ins for any Fe or Co. r²SCAN+rVV10 in our DFT code then relaxed the stack to 0.01 eV/Å, within any symmetry that it nearly had, and with the electrode's last 3 Å held where that potential left it. In DFT the electrode started as a ferromagnet. It wasn't searched for unstable modes, and nothing tests whether the two would react.", "film": {"bulk_lattice_lengths_A": [6.639, 6.639, 6.639], "atoms": 84, "thickness_between_outer_atoms_A": 17.3, "plane_at_the_interface_before_relaxing": "1 Si and 1 N"}, "electrode": {"bulk_lattice_lengths_A": [2.466, 2.466, 4.003], "atoms": 80, "thickness_between_outer_atoms_A": 9.5, "plane_at_the_interface_before_relaxing": "8 Co", "strain_in_the_plane": "+1.6% and −4.8%"}, "shortest_distance_across": "1.97 Å, from the electrode's Co to the film's N"}, "warnings": ["Some of these results are doubtful; see the notes after them."], "definitions": "The permittivity is along the film's normal. For a film of thickness t, 1/C per area is t/(ε ε₀) plus this one interface's inverse capacitance, and a capacitor's other interface adds its own. t counts from where the film would begin if all its atoms had the density of its middle, and each Å by which that plane is moved into the film adds 11.29/ε m²/F. A negative value only means that the film acts thinner than t. The added oxide thickness is the same quantity in Å of SiO₂. The electrode's imperfect screening is included. A small part of that, the Fermi level's rise within its bands, was worked out from its levels outside the program. Here t counts from 0.69 Å above the electrode's highest atom. Our DFT code's own output counts t from the input's dielectric_boundary, midway between the two sides, and lacks that small part, so it prints another value.", "with_relaxed_ions": {"method": "r²SCAN+rVV10, on 3×3 k-points with 0.15 eV of Gaussian smearing. A charged sheet over the film draws in 3×10¹² electrons per cm², and the values come from a straight line through the potential's change in the film. The ions relax in its field, at 0 K, with the film free along its normal and in shear but clamped in its plane. Constant forces cancel those that the first relaxation left.", "program": "Our DFT code (PAW, 500 eV)", "known_error": "The permittivity was a median of 4% from measurements at room temperature, on 39 crystals, but four of the five measured above 30 came out 18 to 110% too high. The inverse capacitance failed its check, and in trials on about 40 stacks a thicker film, a tighter relaxation or an electrode's finer k-mesh moved it by up to 0.8 m²/F, but for one that then fell into another structure.", "warnings": ["Some of these results are doubtful; see the notes after them."], "why_null": "The bulk crystal is unstable at 0 K in this functional, so the static permittivity depends on how the film has distorted.", "moment_of_the_cell_bohr_magnetons": 144.9, "errors_from_the_lines_bend_and_any_leak_alone": {"permittivity": 0.1, "inverse_capacitance_m2_per_F": 0.7}, "static_permittivity": null, "inverse_interface_capacitance_m2_per_F": -1.7, "added_oxide_thickness_A": -0.6, "notes_on_the_results": {"warnings": ["The gate stack's results may be inaccurate because the permittivity varies by 2.9% near the middle of the film. Use a thicker film of one material."]}}, "with_frozen_ions": {"method": "r²SCAN+rVV10, on 3×3 k-points with 0.15 eV of Gaussian smearing. A charged sheet over the film draws in 3×10¹² electrons per cm², and the values come from a straight line through the potential's change in the film. The ions are frozen.", "program": "Our DFT code (PAW, 500 eV)", "known_error": "The permittivity was 5% too high on average, against 36 measured crystals. This inverse capacitance wasn't compared with measurements. A k-mesh twice as fine moved it by up to 0.3 m²/F on ten electrodes. VASP repeated it within 0.5 on five of the six stacks that had a value in both codes.", "warnings": ["Some of these results are doubtful; see the notes after them."], "moment_of_the_cell_bohr_magnetons": 144.9, "errors_from_the_lines_bend_and_any_leak_alone": {"permittivity": 0.03, "inverse_capacitance_m2_per_F": 0.6}, "electronic_permittivity": 2.4, "inverse_interface_capacitance_m2_per_F": -4.0, "added_oxide_thickness_A": -1.4, "notes_on_the_results": {"warnings": ["The gate stack's results may be inaccurate because the permittivity varies by 1.4% near the middle of the film. Use a thicker film of one material."]}}, "bulk_crystal": {"method": "The dielectric response of the film's bulk crystal in r²SCAN+rVV10, along the film's normal, at 0 K and in a fixed cell", "program": "our DFT code", "known_error": "Against measurements, the electronic value was 5% too high on average (41 crystals). The static one was a median of 5% off (43), but up to 60% too high where a mode is soft, and over three times too high in rutile.", "why_null": "The crystal has an unstable mode at 0 K, and so no static permittivity.", "pressure_at_this_lattice_GPa": -0.1, "static_permittivity": null, "electronic_permittivity": 2.49}, "structure": {"about": "As relaxed above. The first 84 atoms are the film's.", "cell_in_the_plane_A": [[9.39, 0.0], [-4.695, 8.132]], "symbols": "N Si N N N C C C C N N N Si N N Si N N N C C C C N N N Si N N Si N N N C C C C N N N Si N N Si N N N C C C C N N N Si N N Si N N N C C C C N N N Si N N Si N N N C C C C N N N Si N Co Co Co Co Co Co Co Co Co Co Co Co Co Co Co Co Co Co Co Co Co Co Co Co Co Co Co Co Co Co Co Co Co Co Co Co Co Co Co Co Co Co Co Co Co Co Co Co Co Co Co Co Co Co Co Co Co Co Co Co Co Co Co Co Co Co Co Co Co Co Co Co Co Co Co Co Co Co Co Co", "positions_A": "-1.77 7.25 32.92; 5.30 4.38 33.29; 6.89 3.89 33.23; 4.27 3.12 33.67; 4.96 5.74 34.19; -0.60 7.14 32.84; 7.84 3.17 33.44; 3.16 2.63 33.73; 5.03 6.95 34.20; 8.82 2.52 33.65; 2.09 2.12 33.85; 4.99 8.15 34.30; 5.35 9.51 33.38; 0.69 7.02 32.74; -4.07 9.17 31.72; 1.26 6.83 31.21; 2.83 6.00 31.25; 0.25 5.86 30.22; 1.64 8.27 30.35; 0.87 0.41 30.73; 3.85 5.44 31.35; -0.86 5.39 30.24; 6.18 1.33 30.40; 4.95 4.82 31.55; 7.44 4.87 30.13; 6.04 2.53 30.41; 5.94 4.18 30.19; 1.09 -0.23 29.72; 4.99 4.58 28.86; 1.03 -0.08 28.03; -2.63 6.93 27.32; 4.16 7.76 27.47; 1.50 1.47 27.54; 4.89 4.40 27.66; -1.56 6.37 27.26; 3.14 7.11 27.49; 1.42 2.67 27.56; -0.55 5.73 27.15; 2.08 6.54 27.51; 1.43 3.87 27.61; 1.07 5.35 26.88; 4.68 4.26 26.49; 1.30 5.24 25.19; 5.26 4.04 24.91; 6.64 3.09 24.96; 4.07 3.26 24.01; 5.62 5.52 24.19; 0.53 5.18 24.25; 7.67 2.51 24.73; 2.96 2.80 23.90; 5.65 6.73 24.22; 8.70 1.91 24.60; 1.86 2.37 23.70; 5.75 7.93 24.23; 0.57 1.31 23.65; -0.22 5.09 23.32; 0.04 1.17 22.04; -0.48 5.41 21.67; 0.92 5.07 20.81; -1.74 4.45 21.12; -0.89 7.03 21.47; 0.20 0.49 21.05; 1.95 4.44 20.75; -2.76 3.81 21.11; 3.76 0.07 21.19; 3.02 3.89 20.65; 5.63 3.13 21.10; 3.62 1.24 20.94; 4.18 2.72 20.33; -4.40 7.93 20.07; 4.41 2.62 18.66; -3.92 7.68 18.48; -2.45 6.82 18.47; 4.28 6.81 17.62; 0.95 1.02 17.62; 5.26 2.25 17.87; -1.53 6.29 17.92; 3.18 6.28 17.85; 0.86 2.24 17.86; -0.60 5.76 17.32; 2.11 5.77 17.97; 0.78 3.42 18.00; 0.93 4.88 16.99; 6.07 1.89 17.04; 8.07 0.75 6.00; 6.90 2.78 6.72; -0.73 1.77 8.17; -1.91 3.80 8.90; 8.08 0.74 10.34; 6.89 2.78 11.10; -0.73 1.76 12.48; -1.92 3.80 13.24; 8.11 0.72 14.66; 6.89 2.80 15.49; 3.38 0.75 6.00; 2.20 2.78 6.72; 3.96 1.77 8.17; 2.79 3.80 8.90; 3.39 0.74 10.33; 2.19 2.78 11.09; 3.98 1.76 12.48; 2.79 3.80 13.24; 3.40 0.72 14.66; 2.22 2.77 15.30; 2.20 6.85 6.00; 5.72 0.75 6.72; 2.79 7.86 8.17; 6.31 1.77 8.90; 2.21 6.84 10.33; 5.72 0.76 11.10; 2.80 7.86 12.48; 6.34 1.75 13.35; 2.15 6.87 14.65; 5.71 0.74 15.47; 5.72 4.82 6.00; 4.55 6.85 6.72; -3.08 5.83 8.17; -4.25 7.86 8.90; 5.74 4.81 10.33; 4.56 6.85 11.10; -3.07 5.83 12.48; -4.26 7.87 13.34; 5.77 4.81 14.67; 4.54 6.82 15.50; -2.49 6.85 6.00; 1.03 0.75 6.72; -1.91 7.86 8.17; 1.62 1.77 8.90; -2.48 6.84 10.33; 1.03 0.74 11.10; -1.90 7.86 12.48; 1.60 1.74 13.29; -2.55 6.88 14.67; 1.05 0.78 15.50; 1.03 4.82 6.00; -0.15 6.85 6.72; 1.62 5.83 8.17; 0.44 7.86 8.90; 1.05 4.80 10.33; -0.14 6.84 11.12; 1.63 5.81 12.50; 0.44 7.87 13.24; 1.09 4.78 14.78; -0.16 6.87 15.46; 4.55 2.78 6.00; 3.38 4.82 6.72; 5.14 3.80 8.17; 3.96 5.83 8.90; 4.55 2.79 10.32; 3.38 4.83 11.09; 5.15 3.79 12.48; 3.98 5.86 13.29; 4.54 2.79 14.62; 3.40 4.80 15.30; -0.15 2.78 6.00; -1.32 4.82 6.72; 0.44 3.80 8.17; -0.73 5.83 8.90; -0.14 2.78 10.33; -1.31 4.82 11.12; 0.46 3.80 12.50; -0.74 5.84 13.36; -0.20 2.81 14.66; -1.35 4.81 15.46"}, "notes_on_the_results": {"warnings": ["In the film's middle, bonds have changed by 0.01 Å rms and the spacing by −16.5%. So it is no longer quite the named crystal."]}, "run_times": ["structure search with the learned potential PET-MAD and D3 (164 atoms): 529 s on 16 vCPUs (Intel Xeon).", "r²SCAN+rVV10 relaxation of the stack in our DFT code (164 atoms): 3,642 s on 32 vCPUs (AMD EPYC).", "r²SCAN+rVV10 gating of the stack with frozen ions in our DFT code (164 atoms): 1,186 s on 32 vCPUs (AMD EPYC).", "r²SCAN+rVV10 gating of the stack with relaxed ions in our DFT code (164 atoms): 4,617 s on 60 vCPUs (Intel Xeon).", "r²SCAN+rVV10 dielectric response of the bulk crystal in our DFT code (14 atoms): 50 s on 16 vCPUs (AMD EPYC)."]}